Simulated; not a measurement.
{"formula": "Nd3Tb(PO4)4", "space_group": "Cm", "property": "band gap", "method": {"name": "HSE06, without phonons or spin–orbit coupling", "program": "our DFT code"}, "notes": ["Whether the gap is direct is left open, since the calculated cell is nearly 2 copies of a smaller one, whose bands it folds together.", "Real 4f levels can lie within the gap, and absorb light below it.", "The remaining notes are on the crystal's structure and ground state.", "Nd and Tb are calculated as trivalent, with their 4f electrons held in the core, so those moments and levels are left out. Their PAW files are pslibrary's, regenerated with an added f projector that was set by agreement with VASP."], "values": {"band_gap_eV": 7.42, "gap_type": null, "least_direct_gap_eV": null}, "structure": {"cell": {"a": 9.386, "b": 7.074, "c": 9.385, "beta": 97.79}, "sites": [["Nd", "2a", 0, 0, 0], ["Nd", "2a", 0.1244, 0, 0.6239], ["Nd", "2a", 0.4991, 0, 0.4974], ["Tb", "2a", 0.6246, 0, 0.1232], ["P", "2a", 0.2513, 0, 0.2457], ["P", "2a", 0.3779, 0, 0.8763], ["P", "2a", 0.7479, 0, 0.7517], ["P", "2a", 0.8711, 0, 0.371], ["O", "2a", 0.2152, 0, 0.8849], ["O", "2a", 0.2414, 0, 0.4088], ["O", "2a", 0.3859, 0, 0.7132], ["O", "2a", 0.4144, 0, 0.2358], ["O", "2a", 0.7076, 0, 0.3773], ["O", "2a", 0.738, 0, 0.9145], ["O", "2a", 0.8781, 0, 0.2078], ["O", "2a", 0.9107, 0, 0.7419], ["O", "4b", 0.172, 0.3282, 0.6737], ["O", "4b", 0.1742, 0.1737, 0.1707], ["O", "4b", 0.4481, 0.3288, 0.4485], ["O", "4b", 0.4566, 0.1699, 0.9545]], "relaxed_in": "r²SCAN", "starting_structure": "a guess, made by putting other elements into another crystal's structure, and relaxing or resizing it with learned potentials"}, "ground_state": {"method": "r²SCAN", "program": "our DFT code", "energy_above_hull_meV_per_atom": 19, "band_gap_eV": 6.24, "magnetic_order_without_4f_moments": "none"}, "notes_on_the_results": {"notes": ["The remaining notes are on the crystal's structure and ground state.", "Tb's filled 4f level can really lie above the anions' bands, and narrow the gap greatly. Tb₂O₃'s measured optical gap is 3.8 eV (quoted by Gillen et al., arXiv:1208.0503), while in our test HSE06 gave 5.1 with Tb's 4f shell frozen."], "on_the_method": {"known_error": "In our tests on 19 crystals other than halides to which it gave over 6 eV, HSE06 missed the measured gap, mostly an edge of absorption, by 0.65 eV on average, and was usually too narrow."}}, "run_times": {"this_property": ["Our DFT code, HSE06 single point with band energies (24 atoms, 18 k-points, bands at 6 k-points): 2.0 min on 16 vCPUs (AMD EPYC)."]}}